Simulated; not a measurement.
{"series": "A molecule breaks one of a surface atom's bonds (the etchant: H₂O; the proton's relay: a group of the surface; the surface: amorphous SiO₂ with 1.4 free OH per nm²; the site: 1; the atom's end groups at first: (OH); the kind of bond: one to the solid; the earlier steps' gas: H₂O)", "what_changes": "the number of earlier steps on that atom", "about": "These values are gathered from the members' own records, and the series may have further members that aren't given here. A pair of members is compared in the methods that have both. The methods disagree on it if two put it in opposite orders, each by more than any stated margin, and it's otherwise too close to tell if one is within that margin. Signs are counted likewise. A percentage is null where the mean size is within the margin. Agreement between methods doesn't show that they're right.", "quantities": [{"quantity": "the adsorption energy, in eV", "methods_and_checks": [{"for": ["0, (*O)₃Si(OH), bond to *O (a back bond)"], "about": "Plane-wave PAW DFT on slabs in VASP 6.6.1, with no zero-point terms. A learned potential proposed the structures, r²SCAN+rVV10 converged them, and any other method is a single point on those. Where 17 saddles from the same search were set against experiments, mostly for small molecules on silicon and metals, r²SCAN+rVV10's energy from the gas was off by 0.38 eV on average (70% of their mean size), and too low in 16. Against seven measured activation energies of eliminations from silanes, halodisilanes and germanes in the gas, r²SCAN+rVV10 with zero-point terms was off by 0.18 eV on average (8%), and missed our mark on the changes between like reactions (0.28 eV off, or about 100% of their mean size). On those molecules ωB97M-V (7%) and CCSD(T) (5%) met our marks. The highest step of one atom's removal didn't predict the measured activation energies of eight whole etches of Si and SiO₂, and missed our mark. Three of those, all by halogens or their atoms, had a stage for which no path to a stable product was found, and the other five were off by 0.8 eV on average (about 80%). These checks, and any counts of repeated searches, are from calculations in our DFT code, another code. The quickest 26 of 28 steps that were searched afresh in both codes had the same sort of outcome, though in one a search found only a part of the path. Their r²SCAN+rVV10 barriers and other energies differed by a mean 0.018 eV (under 2%), and by at most 0.05 eV but for two reaction energies (0.13 and 0.28 eV), whose searches probably found different products. The other 2 weren't compared. RPBE has no dispersion term, so can put a state that dispersion binds, as it does a large adsorbed molecule, far too high. The methods' agreement is therefore also counted without it."}, {"for": ["1, (*O)₂Si(OH)₂, bond to *O (a back bond)", "2, (*O)Si(OH)₃, bond to *O (a back bond)"], "about": "Plane-wave PAW DFT on slabs in VASP 6.6.1, with no zero-point terms. A learned potential proposed the structures, r²SCAN+rVV10 converged them, and any other method is a single point on those. Where 17 saddles from the same search were set against experiments, mostly for small molecules on silicon and metals, r²SCAN+rVV10's energy from the gas was off by 0.38 eV on average (70% of their mean size), and too low in 16. Against seven measured activation energies of eliminations from silanes, halodisilanes and germanes in the gas, r²SCAN+rVV10 with zero-point terms was off by 0.18 eV on average (8%), and missed our mark on the changes between like reactions (0.28 eV off, or about 100% of their mean size). On those molecules ωB97M-V (7%) and CCSD(T) (5%) met our marks. The highest step of one atom's removal didn't predict the measured activation energies of eight whole etches of Si and SiO₂, and missed our mark. Three of those, all by halogens or their atoms, had a stage for which no path to a stable product was found, and the other five were off by 0.8 eV on average (about 80%). These checks, and any counts of repeated searches, are from calculations in our DFT code, another code. The quickest 26 of 28 steps that were searched afresh in both codes had the same sort of outcome, though in one a search found only a part of the path. Their r²SCAN+rVV10 barriers and other energies differed by a mean 0.018 eV (under 2%), and by at most 0.05 eV but for two reaction energies (0.13 and 0.28 eV), whose searches probably found different products. The other 2 weren't compared. RPBE has no dispersion term, so can put a state that dispersion binds, as it does a large adsorbed molecule, far too high. The methods' agreement is therefore also counted without it. A value “on a cluster” is a hybrid's on the slab, corrected to the named method on a cluster that is cut from it, and so isn't independent of that hybrid's."}], "members": [{"member": "0, (*O)₃Si(OH), bond to *O (a back bond)", "note": "Its own record lists a doubt. Its adsorbed state has a molecule bonded to another atom than the reacting one, and a rise from there includes any release of that. ", "r²SCAN+rVV10": -1.16, "HSE06-D3(BJ)": -1.06, "rev-vdW-DF2": -1.0, "RPBE": -0.46}, {"member": "1, (*O)₂Si(OH)₂, bond to *O (a back bond)", "note": "Its own record lists a doubt. Its path starts after some of the surface's atoms have changed their bonds, whose barrier wasn't calculated.", "r²SCAN+rVV10": -0.71, "HSE06-D3(BJ)": -0.66, "rev-vdW-DF2": -0.66, "RPBE": -0.14, "ωB97M-V on a cluster": -0.68}, {"member": "2, (*O)Si(OH)₃, bond to *O (a back bond)", "note": "Its own record lists a doubt.", "r²SCAN+rVV10": -0.68, "CCSD(T) on a cluster": -0.59, "HSE06-D3(BJ)": -0.64, "rev-vdW-DF2": -0.64, "RPBE": -0.24, "ωB97M-V on a cluster": -0.6}], "agreement": {"margin": 0.03, "all methods but RPBE and ωB97M-V on a cluster and CCSD(T) on a cluster": {"on_each_member's_sign": {"agree": 3, "disagree": 0}, "on_each_pair's_order": {"agree": 2, "disagree": 0, "too_close_to_tell": 1}}, "all methods": {"on_each_member's_sign": {"agree": 3, "disagree": 0}, "on_each_pair's_order": {"agree": 2, "disagree": 1}}, "HSE06-D3(BJ) against r²SCAN+rVV10": {"on_each_member's_sign": {"agree": 3, "disagree": 0}, "on_each_pair's_order": {"agree": 2, "disagree": 0, "too_close_to_tell": 1}, "mean_difference": 0.0633, "mean_absolute_difference_as_percent_of_the_mean_size": 7.5, "mean_absolute_difference_in_changes_between_members_as_percent_of_their_mean_size": 12.5}, "rev-vdW-DF2 against r²SCAN+rVV10": {"on_each_member's_sign": {"agree": 3, "disagree": 0}, "on_each_pair's_order": {"agree": 2, "disagree": 0, "too_close_to_tell": 1}, "mean_difference": 0.0833, "mean_absolute_difference_as_percent_of_the_mean_size": 9.8, "mean_absolute_difference_in_changes_between_members_as_percent_of_their_mean_size": 25.0}, "RPBE against r²SCAN+rVV10": {"on_each_member's_sign": {"agree": 3, "disagree": 0}, "on_each_pair's_order": {"agree": 2, "disagree": 0, "too_close_to_tell": 1}, "mean_difference": 0.57, "mean_absolute_difference_as_percent_of_the_mean_size": 67.1, "mean_absolute_difference_in_changes_between_members_as_percent_of_their_mean_size": 54.2}, "ωB97M-V on a cluster against r²SCAN+rVV10": {"on_each_member's_sign": {"agree": 2, "disagree": 0}, "on_each_pair's_order": {"agree": 0, "disagree": 0, "too_close_to_tell": 1}, "mean_difference": 0.055, "mean_absolute_difference_as_percent_of_the_mean_size": 7.9, "mean_absolute_difference_in_changes_between_members_as_percent_of_their_mean_size": null}}}, {"quantity": "the reaction energy, in eV", "methods_and_checks": [{"for": ["0, (*O)₃Si(OH), bond to *O (a back bond)"], "about": "Plane-wave PAW DFT on slabs in VASP 6.6.1, with no zero-point terms. A learned potential proposed the structures, r²SCAN+rVV10 converged them, and any other method is a single point on those. Where 17 saddles from the same search were set against experiments, mostly for small molecules on silicon and metals, r²SCAN+rVV10's energy from the gas was off by 0.38 eV on average (70% of their mean size), and too low in 16. Against seven measured activation energies of eliminations from silanes, halodisilanes and germanes in the gas, r²SCAN+rVV10 with zero-point terms was off by 0.18 eV on average (8%), and missed our mark on the changes between like reactions (0.28 eV off, or about 100% of their mean size). On those molecules ωB97M-V (7%) and CCSD(T) (5%) met our marks. The highest step of one atom's removal didn't predict the measured activation energies of eight whole etches of Si and SiO₂, and missed our mark. Three of those, all by halogens or their atoms, had a stage for which no path to a stable product was found, and the other five were off by 0.8 eV on average (about 80%). These checks, and any counts of repeated searches, are from calculations in our DFT code, another code. The quickest 26 of 28 steps that were searched afresh in both codes had the same sort of outcome, though in one a search found only a part of the path. Their r²SCAN+rVV10 barriers and other energies differed by a mean 0.018 eV (under 2%), and by at most 0.05 eV but for two reaction energies (0.13 and 0.28 eV), whose searches probably found different products. The other 2 weren't compared. RPBE has no dispersion term, so can put a state that dispersion binds, as it does a large adsorbed molecule, far too high. The methods' agreement is therefore also counted without it."}, {"for": ["1, (*O)₂Si(OH)₂, bond to *O (a back bond)", "2, (*O)Si(OH)₃, bond to *O (a back bond)"], "about": "Plane-wave PAW DFT on slabs in VASP 6.6.1, with no zero-point terms. A learned potential proposed the structures, r²SCAN+rVV10 converged them, and any other method is a single point on those. Where 17 saddles from the same search were set against experiments, mostly for small molecules on silicon and metals, r²SCAN+rVV10's energy from the gas was off by 0.38 eV on average (70% of their mean size), and too low in 16. Against seven measured activation energies of eliminations from silanes, halodisilanes and germanes in the gas, r²SCAN+rVV10 with zero-point terms was off by 0.18 eV on average (8%), and missed our mark on the changes between like reactions (0.28 eV off, or about 100% of their mean size). On those molecules ωB97M-V (7%) and CCSD(T) (5%) met our marks. The highest step of one atom's removal didn't predict the measured activation energies of eight whole etches of Si and SiO₂, and missed our mark. Three of those, all by halogens or their atoms, had a stage for which no path to a stable product was found, and the other five were off by 0.8 eV on average (about 80%). These checks, and any counts of repeated searches, are from calculations in our DFT code, another code. The quickest 26 of 28 steps that were searched afresh in both codes had the same sort of outcome, though in one a search found only a part of the path. Their r²SCAN+rVV10 barriers and other energies differed by a mean 0.018 eV (under 2%), and by at most 0.05 eV but for two reaction energies (0.13 and 0.28 eV), whose searches probably found different products. The other 2 weren't compared. RPBE has no dispersion term, so can put a state that dispersion binds, as it does a large adsorbed molecule, far too high. The methods' agreement is therefore also counted without it. A value “on a cluster” is a hybrid's on the slab, corrected to the named method on a cluster that is cut from it, and so isn't independent of that hybrid's."}], "members": [{"member": "0, (*O)₃Si(OH), bond to *O (a back bond)", "note": "Its own record lists a doubt. Its adsorbed state has a molecule bonded to another atom than the reacting one, and a rise from there includes any release of that. It's to the lowest product found, which is at another bond or site than the path. The path's own is -0.89 eV in r²SCAN+rVV10.", "r²SCAN+rVV10": -1.83, "HSE06-D3(BJ)": -1.76, "rev-vdW-DF2": -1.5, "RPBE": -0.98}, {"member": "1, (*O)₂Si(OH)₂, bond to *O (a back bond)", "note": "Its own record lists a doubt. Its path starts after some of the surface's atoms have changed their bonds, whose barrier wasn't calculated. It's to the lowest product found. The path's own is +0.44 eV in r²SCAN+rVV10.", "r²SCAN+rVV10": -0.72, "HSE06-D3(BJ)": -0.67, "rev-vdW-DF2": -0.71, "RPBE": -0.28}, {"member": "2, (*O)Si(OH)₃, bond to *O (a back bond)", "note": "Its own record lists a doubt.", "r²SCAN+rVV10": 0.91, "CCSD(T) on a cluster": 0.9, "HSE06-D3(BJ)": 0.88, "rev-vdW-DF2": 0.81, "RPBE": -0.08, "ωB97M-V on a cluster": 0.89}], "agreement": {"margin": 0.03, "all methods but RPBE and CCSD(T) on a cluster and ωB97M-V on a cluster": {"on_each_member's_sign": {"agree": 3, "disagree": 0}, "on_each_pair's_order": {"agree": 3, "disagree": 0}}, "all methods": {"on_each_member's_sign": {"agree": 2, "disagree": 1}, "on_each_pair's_order": {"agree": 3, "disagree": 0}}, "HSE06-D3(BJ) against r²SCAN+rVV10": {"on_each_member's_sign": {"agree": 3, "disagree": 0}, "on_each_pair's_order": {"agree": 3, "disagree": 0}, "mean_difference": 0.03, "mean_absolute_difference_as_percent_of_the_mean_size": 4.3, "mean_absolute_difference_in_changes_between_members_as_percent_of_their_mean_size": 3.6}, "rev-vdW-DF2 against r²SCAN+rVV10": {"on_each_member's_sign": {"agree": 3, "disagree": 0}, "on_each_pair's_order": {"agree": 3, "disagree": 0}, "mean_difference": 0.08, "mean_absolute_difference_as_percent_of_the_mean_size": 12.7, "mean_absolute_difference_in_changes_between_members_as_percent_of_their_mean_size": 15.7}, "RPBE against r²SCAN+rVV10": {"on_each_member's_sign": {"agree": 2, "disagree": 1}, "on_each_pair's_order": {"agree": 3, "disagree": 0}, "mean_difference": 0.1, "mean_absolute_difference_as_percent_of_the_mean_size": 65.9, "mean_absolute_difference_in_changes_between_members_as_percent_of_their_mean_size": 67.2}}}]}